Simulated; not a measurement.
{"formula": "C2H3AgN6O2", "space_group": "P2_1/c", "property": "orbital make-up of the electronic states", "method": {"name": "r²SCAN+rVV10, with Löwdin's projections of the states", "program": "our DFT code", "known_error": "In our tests on 61 crystals, our DFT code and VASP agreed within 0.05 eV on a centre and 1 point on a share nine times in ten, but another choice of orbitals often changes a share by 10 to 60% of itself, and typically moves a centre by 0.1 eV, or by 0.3 for an early metal's d and 0.7 for a metal's p."}, "notes": ["Our DFT code projects the states on free atoms' orbitals, made orthogonal by Löwdin's method, and our own script averages over energy, so counts and shares are approximate.", "A shell's centre is the mean energy of the middle 80% of its filled states, over all its element's atoms, and its marks are the means around their 10% and 90% points. Its count includes its share of the bonds, so a formally empty shell has one too.", "Energies are from the valence-band top, and states are counted down to −12 eV. A shell may have gaps between its marks, so its centre is a mean and needn't be a level. Weight in a distant band can pull a mark far out, and the centre too.", "The shares of the highest filled and the lowest empty state are means over any states that are degenerate with them. Those within 0.3 eV can differ, since a flatter band nearby can outweigh that state.", "The rest of the states lies in shells that aren't named, such as most elements' outer s, or in no orbital, as between the atoms. Most metals' empty p shells aren't projected on, so their neighbours' counts and shares take in part of that weight.", "The remaining notes are on the crystal's structure and ground state.", "r²SCAN+rVV10 puts Cu's and Ag's filled d levels too high, so such a compound's gap is typically 0.6 to 1.1 eV too narrow, and can close."], "caution": "Some of these results are doubtful; see the notes after them.", "structure": {"cell": {"a": 10.647, "b": 8.397, "c": 6.208, "beta": 102.26}, "sites": [["Ag", "4e", 0.0357, 0.0558, 0.2248], ["C", "4e", 0.2555, 0.5065, 0.237], ["C", "4e", 0.483, 0.088, 0.7548], ["O", "4e", 0.0952, 0.737, 0.0712], ["O", "4e", 0.2358, 0.5891, 0.7356], ["N", "4e", 0.1437, 0.0701, 0.7264], ["N", "4e", 0.1731, 0.2271, 0.7401], ["N", "4e", 0.2045, 0.7304, 0.686], ["N", "4e", 0.2942, 0.2502, 0.7546], ["N", "4e", 0.2921, 0.6607, 0.2575], ["N", "4e", 0.3476, 0.1064, 0.7533], ["H", "4e", 0.4592, 0.65, 0.6044], ["H", "4e", 0.5058, 0.5382, 0.2641], ["H", "4e", 0.5035, 0.1373, 0.604]], "relaxed_in": "r²SCAN+rVV10", "starting_structure": "a measured one from the Crystallography Open Database"}, "values": {"filled_shells": {"Ag 4d": {"electrons_per_atom": 9.9, "centre_eV": -1.72, "lower_mark_eV": -3.5, "upper_mark_eV": -0.5}, "C 2p": {"electrons_per_atom": 2.6, "centre_eV": -6.34, "lower_mark_eV": -10.7, "upper_mark_eV": -3.4}, "O 2p": {"electrons_per_atom": 4.5, "centre_eV": -3.93, "lower_mark_eV": -8.9, "upper_mark_eV": -0.9}, "N 2p": {"electrons_per_atom": 2.9, "centre_eV": -5.4, "lower_mark_eV": -10.0, "upper_mark_eV": -1.5}, "H 1s": {"electrons_per_atom": 0.7, "centre_eV": -6.03, "lower_mark_eV": -9.6, "upper_mark_eV": -3.4}}, "shares_within_0.3_eV_of_the_valence_band_top_percent": {"Ag 4d": 58, "N 2p": 18, "O 2p": 14, "C 2p": 1, "the rest": 9}, "shares_within_0.3_eV_of_the_conduction_band_bottom_percent": {"N 2p": 53, "O 2p": 30, "C 2p": 8, "Ag 4d": 2, "H 1s": 1, "the rest": 6}, "shares_of_the_highest_filled_state_percent": {"Ag 4d": 57, "N 2p": 18, "O 2p": 15, "C 2p": 1, "the rest": 10}, "shares_of_the_lowest_empty_state_percent": {"N 2p": 55, "O 2p": 28, "C 2p": 9, "H 1s": 2, "Ag 4d": 1, "the rest": 5}}, "ground_state": {"method": "r²SCAN+rVV10", "program": "our DFT code", "energy_above_hull_meV_per_atom": 533, "magnetic_order": "none"}, "notes_on_the_results": {"notes": ["What a shell has below the lowest energy that is counted, as in the 2s bands of N, O and F, is left out, so its count can be short. That limit may run through a band here, so the marks and centres of C 2p and N 2p may depend on it."]}, "run_times": {"this_property": ["Our DFT code, r²SCAN+rVV10 single point with density of states (56 atoms, 36 k-points, 378-point k-mesh for the density of states): 1.7 min on 16 vCPUs (AMD EPYC)."]}}